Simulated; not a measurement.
{"formula": "La3YP4", "space_group": "P2/c", "property": "plasma frequency and Fermi velocity", "method": {"name": "r²SCAN+rVV10", "program": "The DFT code and BoltzTraP2 26.3.1", "known_error": "In our tests on 28 metals, its plasma frequencies missed the measured ones by 13% in the median and were mostly too high, most of all in the magnets Fe and FeSn, at 1.7 and 2.6 times the measured."}, "notes": ["BoltzTraP2 interpolated the bands from 16822 irreducible k-points. The sums over the Fermi surface are at 300 K, without spin–orbit coupling. The plasma frequency is Drude's, unscreened. All electrons are taken to have one mean free path λ, which isn't calculated. Correlations that make electrons heavier are left out."], "caution": "Some of these results are doubtful; see the notes after them.", "structure": {"cell": {"a": 7.296, "b": 8.43, "c": 7.297, "beta": 109.49}, "sites": [["La", "2e", 0, 0.1234, 0.25], ["La", "2e", 0, 0.6272, 0.25], ["La", "2f", 0.5, 0.373, 0.25], ["Y", "2f", 0.5, 0.8769, 0.25], ["P", "4g", 0.2538, 0.3697, 0.5055], ["P", "4g", 0.2601, 0.1197, 0.9992]], "relaxed_in": "r²SCAN+rVV10", "starting_structure": "a calculated one from the Alexandria database"}, "values": {"plasma_frequency_eV": 0.51, "rms_fermi_velocity_1e5_m_per_s": 3.01, "resistivity_times_mean_free_path_1e-16_ohm_m2": 622, "lowest_plasma_frequency_eV": 0.51, "highest_plasma_frequency_eV": 0.52, "resistivity_times_mean_free_path_along_best_axis_1e-16_ohm_m2": 619, "resistivity_times_mean_free_path_along_worst_axis_1e-16_ohm_m2": 624}, "ground_state": {"method": "r²SCAN+rVV10", "program": "dft", "energy_above_hull_meV_per_atom": 19, "magnetic_order": "none"}, "notes_on_the_results": {"notes": ["The plasma frequency is 0.52 eV along [101], 0.52 along b and 0.51 along [10−1], with a root mean square of 0.51. On their own k-mesh, these sums have 0.029 states per eV and atom at the Fermi level.", "The resistivity times λ is 619 × 10⁻¹⁶ Ω m² normal to the ab plane, 623 along a and 624 along b, with a harmonic mean of 622.", "In this method it has few carriers, whose number rests on a slight overlap of the bands, so these figures are only rough.", "The remaining notes are on the crystal's structure and ground state.", "The ground state's bands, in r²SCAN+rVV10, touch or overlap only slightly, and that functional can close a real gap."]}, "run_times": {"this_property": ["r²SCAN+rVV10 single point with band energies, 30 runs (16 atoms, 120 k-points): from 18 s (bands at 63 k-points) to 2.4 min (bands at 1,402 k-points) on 16 vCPUs (AMD EPYC), summing to 43 min.", "BoltzTraP2, band interpolation and Boltzmann transport, 5 runs (16 atoms, 8 bands): from 3 s (63 irreducible k-points) to 57 s (2,916 irreducible k-points) on 4 vCPUs (AMD EPYC), summing to 73 s.", "BoltzTraP2, band interpolation and Boltzmann transport, 2 runs (16 atoms, 8 bands): 6.1 min (8,245 irreducible k-points) and 17 min (16,822 irreducible k-points) on 32 vCPUs.", "Together these used 24 vCPU-hours."]}}